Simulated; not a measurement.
{"series": "Core levels after adsorption of the compounds MCl3 on Ir(111), with a quarter layer of O in fcc hollows (2×2)", "what_changes": "the central atom M", "about": "These values are gathered from the members' own records, and the series may have further members that aren't given here. A pair of members is compared in the methods that have both. The methods disagree on it if two put it in opposite orders, each by more than any stated margin, and it's otherwise too close to tell if one is within that margin. Signs are counted likewise. A percentage is null where the mean size is within the margin. Agreement between methods doesn't show that they're right.", "quantities": [{"quantity": "shift of the named atom's line from the free molecule's, in eV", "methods_and_checks": ["Plane-wave PAW DFT in VASP 6.6.1, as the difference of total energies with and without a core hole, corrected on a surface for the hole's periodic images. Each functional takes the same structure, which r²SCAN+rVV10 in our DFT code relaxed, mostly from a learned potential's proposal. Each element's binding energies are tied to one measured line, so the functionals' agreement on their size shows little, and it's their changes between members that test them. The runs have a frozen core, and on our test molecules r²SCAN's 2p shifts of Al, Si, P and S were on average 6 to 7% larger than all-electron PySCF's, by up to 0.6 eV, and some metals' were off by as large a share or more. A small shift whose initial- and final-state parts nearly cancel can be off by a larger one. A member with unlike atoms of an element gives the sort that its note names. Unless the quantity names an element, that atom can be of another element from one member to the next, as the one that binds comes first. Outside metals each face has its own zero, its vacuum level, so a change of binding energy between faces includes that of their potentials, and spectra wouldn't show it as it stands. Members can differ in their site and coverage, and their own records have the known errors."], "members": [{"member": "BCl3", "note": "1s of B in BCl3, bonded to 3 Cl, and to O of the surface; counted from free BCl3's B bonded to 3 Cl; its own record has a doubt; its sort is unchecked against measurements", "r²SCAN": -3.15, "RPBE": -3.19, "PBEsol": -3.02}, {"member": "AlCl3", "note": "2p3/2 of Al in AlCl3, bonded to 3 Cl, and to O of the surface; counted from free AlCl3's Al bonded to 3 Cl; its sort is unchecked against measurements", "r²SCAN": -2.84, "RPBE": -2.85, "PBEsol": -2.77}, {"member": "PCl3", "note": "2p3/2 of P in PCl3, bonded to 3 Cl, and to Ir of the surface; counted from free PCl3's P bonded to 3 Cl; its sort is unchecked against measurements", "r²SCAN": -1.77, "RPBE": -1.94, "PBEsol": -1.78}, {"member": "InCl3", "note": "3d5/2 of In in InCl3, bonded to 3 Cl, and to 3 Ir of the surface; counted from free InCl3's In bonded to 3 Cl; its own record has a doubt; its sort is unchecked against measurements", "r²SCAN": -3.43, "RPBE": -3.47, "PBEsol": -3.34}], "agreement": {"margin": 0.1, "all methods": {"on_each_member's_sign": {"agree": 4, "disagree": 0}, "on_each_pair's_order": {"agree": 6, "disagree": 0}}, "RPBE against r²SCAN": {"on_each_member's_sign": {"agree": 4, "disagree": 0}, "on_each_pair's_order": {"agree": 6, "disagree": 0}, "mean_difference": -0.065, "mean_absolute_difference_as_percent_of_the_mean_size": 2.3, "mean_absolute_difference_in_changes_between_members_as_percent_of_their_mean_size": 9.1}, "PBEsol against r²SCAN": {"on_each_member's_sign": {"agree": 4, "disagree": 0}, "on_each_pair's_order": {"agree": 6, "disagree": 0}, "mean_difference": 0.07, "mean_absolute_difference_as_percent_of_the_mean_size": 2.7, "mean_absolute_difference_in_changes_between_members_as_percent_of_their_mean_size": 8.3}}}, {"quantity": "Cl 2p3/2 binding energy from the Fermi level, in eV", "methods_and_checks": ["Plane-wave PAW DFT in VASP 6.6.1, as the difference of total energies with and without a core hole, corrected on a surface for the hole's periodic images. Each functional takes the same structure, which r²SCAN+rVV10 in our DFT code relaxed, mostly from a learned potential's proposal. Each element's binding energies are tied to one measured line, so the functionals' agreement on their size shows little, and it's their changes between members that test them. The runs have a frozen core, and on our test molecules r²SCAN's 2p shifts of Al, Si, P and S were on average 6 to 7% larger than all-electron PySCF's, by up to 0.6 eV, and some metals' were off by as large a share or more. A small shift whose initial- and final-state parts nearly cancel can be off by a larger one. A member with unlike atoms of an element gives the sort that its note names. Unless the quantity names an element, that atom can be of another element from one member to the next, as the one that binds comes first. Outside metals each face has its own zero, its vacuum level, so a change of binding energy between faces includes that of their potentials, and spectra wouldn't show it as it stands. Members can differ in their site and coverage, and their own records have the known errors."], "members": [{"member": "BCl3", "note": "2p3/2 of Cl in BCl3, bonded to B, and to Ir of the surface; its own record has a doubt; its sort is unchecked against measurements", "r²SCAN": 198.07, "RPBE": 198.18, "PBEsol": 198.2}, {"member": "AlCl3", "note": "2p3/2 of Cl in AlCl3, bonded to Al, and to Ir of the surface; its sort is unchecked against measurements", "r²SCAN": 198.49, "RPBE": 198.57, "PBEsol": 198.57}, {"member": "PCl3", "note": "2p3/2 of Cl in PCl3, bonded to P; its sort is unchecked against measurements", "r²SCAN": 199.13, "RPBE": 199.1, "PBEsol": 199.09}, {"member": "GaCl3", "note": "2p3/2 of Cl in GaCl3, bonded to Ga, and to Ir of the surface; its sort is unchecked against measurements", "r²SCAN": 198.51, "RPBE": 198.58, "PBEsol": 198.58}, {"member": "InCl3", "note": "2p3/2 of Cl in InCl3, bonded to In, and to Ir of the surface; its own record has a doubt; its sort is unchecked against measurements", "r²SCAN": 197.44, "RPBE": 197.55, "PBEsol": 197.59}], "agreement": {"margin": 0.1, "all methods": {"on_each_member's_sign": {"agree": 5, "disagree": 0}, "on_each_pair's_order": {"agree": 9, "disagree": 0, "too_close_to_tell": 1}}, "RPBE against r²SCAN": {"on_each_member's_sign": {"agree": 5, "disagree": 0}, "on_each_pair's_order": {"agree": 9, "disagree": 0, "too_close_to_tell": 1}, "mean_difference": 0.068, "mean_absolute_difference_as_percent_of_the_mean_size": 0.0, "mean_absolute_difference_in_changes_between_members_as_percent_of_their_mean_size": 8.4}, "PBEsol against r²SCAN": {"on_each_member's_sign": {"agree": 5, "disagree": 0}, "on_each_pair's_order": {"agree": 9, "disagree": 0, "too_close_to_tell": 1}, "mean_difference": 0.078, "mean_absolute_difference_as_percent_of_the_mean_size": 0.0, "mean_absolute_difference_in_changes_between_members_as_percent_of_their_mean_size": 11.5}}}, {"quantity": "shift from the substrate's own line, of a surface atom that the species has changed, in eV", "methods_and_checks": ["Plane-wave PAW DFT in VASP 6.6.1, as the difference of total energies with and without a core hole, corrected on a surface for the hole's periodic images. Each functional takes the same structure, which r²SCAN+rVV10 in our DFT code relaxed, mostly from a learned potential's proposal. Each element's binding energies are tied to one measured line, so the functionals' agreement on their size shows little, and it's their changes between members that test them. The runs have a frozen core, and on our test molecules r²SCAN's 2p shifts of Al, Si, P and S were on average 6 to 7% larger than all-electron PySCF's, by up to 0.6 eV, and some metals' were off by as large a share or more. A small shift whose initial- and final-state parts nearly cancel can be off by a larger one. A member with unlike atoms of an element gives the sort that its note names. Unless the quantity names an element, that atom can be of another element from one member to the next, as the one that binds comes first. Outside metals each face has its own zero, its vacuum level, so a change of binding energy between faces includes that of their potentials, and spectra wouldn't show it as it stands. Members can differ in their site and coverage, and their own records have the known errors."], "members": [{"member": "BCl3", "note": "4f7/2 of surface Ir bonded to 9 Ir, and to Cl of the species; its own record has a doubt; its sort is unchecked against measurements", "r²SCAN": -0.31, "RPBE": -0.3, "PBEsol": -0.29}, {"member": "AlCl3", "note": "4f7/2 of surface Ir bonded to 9 Ir, and to Cl of the species; its sort is unchecked against measurements", "r²SCAN": -0.37, "RPBE": -0.37, "PBEsol": -0.35}, {"member": "PCl3", "note": "4f7/2 of surface Ir bonded to 9 Ir, and to P of the species; its sort is unchecked against measurements", "r²SCAN": -0.13, "RPBE": -0.15, "PBEsol": -0.17}, {"member": "GaCl3", "note": "4f7/2 of surface Ir bonded to 9 Ir, and to Cl of the species; its sort is unchecked against measurements", "r²SCAN": -0.37, "RPBE": -0.37, "PBEsol": -0.35}, {"member": "InCl3", "note": "4f7/2 of surface Ir bonded to 9 Ir, and to Cl of the species; its own record has a doubt; its sort is unchecked against measurements", "r²SCAN": -0.33, "RPBE": -0.32, "PBEsol": -0.31}], "agreement": {"margin": 0.1, "all methods": {"on_each_member's_sign": {"agree": 5, "disagree": 0}, "on_each_pair's_order": {"agree": 4, "disagree": 0, "too_close_to_tell": 6}}, "RPBE against r²SCAN": {"on_each_member's_sign": {"agree": 5, "disagree": 0}, "on_each_pair's_order": {"agree": 4, "disagree": 0, "too_close_to_tell": 6}, "mean_difference": 0.0, "mean_absolute_difference_as_percent_of_the_mean_size": 2.6, "mean_absolute_difference_in_changes_between_members_as_percent_of_their_mean_size": 13.0}, "PBEsol against r²SCAN": {"on_each_member's_sign": {"agree": 5, "disagree": 0}, "on_each_pair's_order": {"agree": 4, "disagree": 0, "too_close_to_tell": 6}, "mean_difference": 0.008, "mean_absolute_difference_as_percent_of_the_mean_size": 7.9, "mean_absolute_difference_in_changes_between_members_as_percent_of_their_mean_size": 22.2}}}]}